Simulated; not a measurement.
{"formula": "BaCO3", "space_group": "Pnma", "property": "relaxed structure and ground state", "method": {"name": "rev-vdW-DF2", "program": "VASP 6.6.1", "in_general": "The crystal is relaxed with density functional theory in VASP, a plane-wave PAW code, using rev-vdW-DF2, a nonlocal van der Waals functional, with spin. DFT starts from a learned potential's guess (PET-MAD or PET-OMat) where that lies near the starting structure, and from the starting structure too where the guess goes far. A few collinear magnetic orders are tried wherever a moment survives, and the relaxation keeps the starting symmetry unless such an order lowers it. All this is at 0 K, for perfectly ordered crystals, without zero-point energy, spin–orbit coupling or a Hubbard U. VASP gives the energies, forces and stresses, and our own optimiser moves the atoms and the cell, with the stress corrected for the finite cutoff."}, "structure": {"cell": {"a": 6.35, "b": 5.338, "c": 8.923}, "sites": [["Ba", "4c", 0.245, 0.25, 0.0835], ["C", "4c", 0.0844, 0.25, 0.7431], ["O", "4c", 0.0927, 0.25, 0.5977], ["O", "8d", 0.0843, 0.0394, 0.816]], "relaxed_in": "rev-vdW-DF2", "starting_structure": "a measured one from the Crystallography Open Database", "before_relaxation": {"space_group": "Pnma", "cell": {"a": 6.434, "b": 5.315, "c": 8.904}, "sites": [["Ba", "4c", 0.2456, 0.25, 0.0836], ["C", "4c", 0.0783, 0.25, 0.7444], ["O", "4c", 0.0894, 0.25, 0.5989], ["O", "8d", 0.082, 0.0399, 0.8168]]}}, "values": {"volume_Å3_per_atom": 15.12, "density_g_per_cm3": 4.33, "formation_energy_eV_per_atom": -2.405, "band_gap_eV": 4.35, "least_direct_gap_eV": 4.35, "magnetic_order": "none"}, "measured": ["Measured at an unlisted temperature: a = 6.434 Å, b = 5.315 Å and c = 8.904 Å (Antao and Hassan, The Canadian Mineralogist, 2009; COD 9013804). The relaxed volume is 0.7% smaller. In the measured cell, the relaxed fractional coordinates put every atom within 0.05 Å of its measured place."], "notes_on_the_results": {"notes": ["Relaxed BaCO₃: space group Pnma, 20 atoms in the primitive cell, 15.12 Å³ per atom, 4.33 g/cm³", "Neighbours: Ba has 9 O at 2.74 to 2.86 Å. C has 3 O at 1.30 Å. O1 has 1 C at 1.30 Å and 3 Ba (1 at 2.74 and 2 at 2.86 Å). O2 has 1 C at 1.30 Å and 3 Ba (1 at 2.75, 1 at 2.80 and 1 at 2.83 Å). The shortest Ba–C distance is 3.20 Å.", "Formation energy: −2.405 eV per atom, from bcc Ba (space group Im-3m), graphite (space group P6_3/mmc) and O₂ molecules.", "Magnetism: no moments survive from a start with parallel spins.", "Band gap (rev-vdW-DF2): 4.35 eV, direct, at Γ."]}, "run_times": {"this_calculation": ["VASP, rev-vdW-DF2 single point, 2 runs (20 atoms): 68 s (18 k-points, spin-polarised, light settings) and 1.8 min (72 k-points) on 32 vCPUs.", "The learned potential PET-OMat, finite-difference Hessian to precondition DFT's relaxation (20 atoms): 11 s on 4 vCPUs (Intel Xeon).", "VASP, rev-vdW-DF2 relaxation (20 atoms, 18 k-points, 3 steps): 2.2 min on 32 vCPUs (AMD EPYC).", "VASP, rev-vdW-DF2 single point with band energies (20 atoms, 36 k-points, bands at 83 k-points): 2.5 min on 32 vCPUs (Intel Xeon).", "Together these used 4.1 vCPU-hours."]}}